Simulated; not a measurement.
{"formula": "BaEr2CuO5", "space_group": "Pnma", "property": "the electronic and static permittivities, Born charges and optical vibrations at Γ", "method": {"name": "the dielectric response, starting from the crystal as relaxed in PBEsol", "program": "our DFT code", "run_in": "PBEsol", "as_run": ["Our DFT code calculated the response to a field and the vibrations at Γ by perturbation theory in PBEsol, for the relaxed crystal, in its magnetic order and averaged over that order's domains. The k-mesh may be coarse for the vibrations. It wasn't refined further, since a small error in their forces would change the static permittivity by under 4%."], "by_quantity": ["birefringence: PBEsol, of the electrons alone, at long wavelengths; in size", "refractive index: PBEsol, of the electrons alone, at long wavelengths"], "in_general": "Perturbation theory gives the electronic permittivity and, except in most magnets, the Born charges. Where it can't take the ground state's functional, another stands in. Harmonic vibrations give the ions' part. Against measurements, r²SCAN's electronic permittivity was typically 5% off (HSE06's 2%), at worst 31% high or 66% low, and the top frequency 3%. Across 120 crystals, r²SCAN's static permittivity was typically 4% off below 20, and 21% above. Our DFT code gives the electrons' response and force constants. A repeat uses VASP. Our own scripts take slopes where runs give only forces or Berry phases, impose symmetry and sum rules, find the modes, and apply Gonze and Lee's formulas.", "caveats": ["In our tests r²SCAN's ε∞ was 7% above measurement in GaAs, but 29% in Cu₂O, whose band edge has d states.", "Our PAW files hold the 4f electrons of Er in the core, as those of a trivalent ion, so its 4f moments and levels are left out unless a method treats that shell by name."]}, "caution": "Some of these results are doubtful; see the notes after them.", "structure": {"cell": {"a": 11.984, "b": 5.58, "c": 7.034}, "sites": [["Ba", "4c", 0.0954, 0.25, 0.0695], ["Er", "4c", 0.2121, 0.25, 0.6153], ["Er", "4c", 0.4255, 0.25, 0.8981], ["Cu", "4c", 0.3395, 0.25, 0.2847], ["O", "4c", 0.3995, 0.25, 0.5832], ["O", "8d", 0.067, -0.005, 0.6636], ["O", "8d", 0.2273, 0.0028, 0.3572]], "relaxed_in": "PBEsol", "starting_structure": "a measured one from the Crystallography Open Database"}, "values": {"electronic_permittivity": 7.08, "static_permittivity": 20.4, "refractive_index": 2.661, "birefringence": 0.658, "lowest_optical_vibration_at_Γ_in_cm⁻¹": 63, "highest_vibration_at_Γ_without_the_longitudinal_shift_in_cm⁻¹": 601, "highest_vibration_at_Γ_with_the_longitudinal_shift_in_cm⁻¹": 602}, "notes_on_the_results": {"notes": ["Our DFT code calculated the response to a field and the vibrations at Γ by perturbation theory in PBEsol, for the relaxed crystal, in its magnetic order and averaged over that order's domains. The k-mesh may be coarse for the vibrations. It wasn't refined further, since a small error in their forces would change the static permittivity by under 4%.", "Electronic permittivity ε∞, with the ions held: 7.91 along a, 8.34 along b and 4.98 along c, with a mean of 7.08. Well below the gap and above the vibrations, the mean gives a refractive index of 2.661, and the birefringence is 0.658. In PBEsol, whose gaps are usually too narrow, the least direct gap is only 0.78 eV, so the index and the figures that follow from it may be too large. In our tests r²SCAN's ε∞ was 7% above measurement in GaAs, but 29% in Cu₂O, whose band edge has d states.", "Born charges in e, as means over directions, with their range over an element's sites: Ba +2.85, Er +3.67 to +4.14, Cu +1.44, O −2.63 to −2.35.", "Static permittivity, with the ions free and the cell held: 20.2 along a, 21.7 along b and 19.4 along c, with a mean of 20.4. Of the 13.3 that the ions add to the mean, 1.84 comes from the vibration at 265 cm⁻¹ (kinetic energy 75% O and 17% Er), 1.56 from that at 202 cm⁻¹ (40% O, 38% Cu and 21% Er) and 1.21 from that at 95 cm⁻¹ (76% Ba and 15% Er). The lowest vibration that adds 0.1 or more is at 94 cm⁻¹ (56% Ba and 40% Er), and adds 0.23. The polar vibrations' mean frequency, weighted by what each adds and taken over inverse squares, is 166 cm⁻¹.", "Optical vibrations at Γ, without the longitudinal shift, run from 63 to 601 cm⁻¹, and number 105. The lowest one's kinetic energy is 57% Ba and 34% Er, and the highest one's 100% O. With the field that a long polar wave brings, the highest frequency in any direction is 602 cm⁻¹."], "on_the_method": {"caveats": ["In PBEsol, whose gaps are usually too narrow, the least direct gap is only 0.78 eV, so the index and the figures that follow from it may be too large."]}}, "run_times": {"this_calculation": ["Our DFT code, PBEsol DFPT Γ-point phonons, permittivity and Born charges with their ground state (72 atoms, 54 k-points, spin-polarised): 14 h on 32 vCPUs (AMD EPYC)."]}}